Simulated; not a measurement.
{"formula": "AcZnTaO5", "space_group": "C2/c", "property": "band gap", "method": {"name": "HSE06, without phonons or spin–orbit coupling, but for the values that name the coupling", "program": "dft"}, "notes": ["The change that spin–orbit coupling makes to the gap is from HSE06 made self-consistent with it."], "values": {"band_gap_eV": 5.17, "gap_type": "direct", "valence_top_at": "Γ", "conduction_bottom_at": "Γ", "least_direct_gap_eV": 5.17, "band_gap_with_spin_orbit_eV": 5.08, "least_direct_gap_with_spin_orbit_eV": 5.08}, "structure": {"cell": {"a": 6.77, "b": 9.482, "c": 7.482, "beta": 110.89}, "sites": [["Zn", "4e", 0, 0.3154, 0.25], ["Ac", "4e", 0, 0.6653, 0.25], ["Ta", "4a", 0, 0, 0], ["O", "4e", 0, 0.9366, 0.25], ["O", "8f", 0.0977, 0.1954, 0.0891], ["O", "8f", 0.1977, 0.4468, 0.4272]], "relaxed_in": "r²SCAN", "starting_structure": "a calculated one from the Alexandria database"}, "ground_state": {"method": "r²SCAN", "program": "dft", "energy_above_hull_meV_per_atom": 33, "band_gap_eV": 4.01, "band_gap_with_spin_orbit_eV": 3.92, "magnetic_order": "none"}, "notes_on_the_results": {"on_the_method": {"known_error": "In our tests on 35 oxides of early transition metals to which it gave over 4 eV, HSE06's gap was always wider than the measured one, mostly an edge of absorption, by 1.0 eV on average."}}, "run_times": {"this_property": ["HSE06 single point with band energies (16 atoms, 24 k-points, bands at 4 k-points): 17 s on 16 vCPUs (AMD EPYC).", "HSE06 single point (16 atoms, 18 k-points): 24 s on 16 vCPUs (Intel Xeon).", "HSE06+SOC single point (16 atoms, 18 k-points): 4.3 min on 32 vCPUs (Intel Xeon).", "Together these used 2.5 vCPU-hours."]}}